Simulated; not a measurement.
{"formula": "C22H18CuN10O14S4", "space_group": "P-1", "property": "surface energy and band edges", "of": {"face": "(1 0 -1)", "termination": "2 H (out of OH2), with S at 0.40 Å, C at 0.64 Å, O (out of OH2) at 1.08 Å and C at 1.27 Å beneath it as cut"}, "method": {"name": "r²SCAN+rVV10 on a slab, with HSE06 for the band edges that are marked so", "program": "dft", "known_error": "Magnets with a gap are untested, and on ten faces of other crystals ionisation energies were on average 0.8 eV too low in r²SCAN and 0.4 eV off in HSE06, and up to 1.7 and 1.1 too low."}, "notes": ["The slab was started in the crystal's magnetic order, and no other was tried at the face.", "Layers, chains or molecules can stay where the learned potential left them, with forces under the limit, so the outer atoms' moves are unsure.", "The moments are sizes, for each element's outermost atoms, however deep those lie. Each is within a sphere whose radius is about 0.4 of its atom's shortest bond, so a change in that bond at the face changes the value by that alone.", "The cut isn't flat, but goes round some atoms.", "The cut breaks no bond between nearest neighbours.", "The slab's atoms weren't shaken in DFT, so any distortion that orders the orbitals at the face may have been missed. In our tests with a U on six faces whose ions have a choice of orbitals, shaking lowered two surface energies, by 12 and 23%.", "The slab is bare and stoichiometric. A learned potential (PET-OMat) chose its cut and starting positions, from which r²SCAN+rVV10 relaxed it, with its middle held. A reconstruction may have been missed.", "The remaining notes are on the crystal's structure and ground state.", "Without a U, the gap in r²SCAN+rVV10 of a compound with moments on an open d shell can be several times too narrow.", "r²SCAN+rVV10 can choose the wrong magnetic order, or give one to a crystal that really has none."], "caution": "The crystal's structure or ground state is in some doubt; see the notes after the results.", "structure": {"cell": {"a": 8.105, "b": 9.682, "c": 10.518, "alpha": 110.34, "beta": 100.06, "gamma": 99.56}, "sites": [["Cu", "1a", 0, 0, 0], ["C", "2i", 0.0411, 0.4545, 0.7845], ["C", "2i", 0.0738, 0.2835, 0.9566], ["C", "2i", 0.0779, 0.7496, 0.1544], ["C", "2i", 0.0908, 0.669, 0.2397], ["C", "2i", 0.1093, 0.1784, 0.4189], ["C", "2i", 0.1567, 0.9614, 0.7574], ["C", "2i", 0.1883, 0.4994, 0.8935], ["C", "2i", 0.2042, 0.4142, 0.9734], ["C", "2i", 0.3348, 0.0383, 0.8443], ["C", "2i", 0.4602, 0.2959, 0.501], ["C", "2i", 0.4832, 0.4205, 0.4443], ["O", "2i", 0.0966, 0.2131, 0.0366], ["O", "2i", 0.1076, 0.5013, 0.398], ["O", "2i", 0.1462, 0.6473, 0.7197], ["O", "2i", 0.2466, 0.9091, 0.0821], ["O", "2i", 0.3397, 0.9118, 0.2894], ["O", "2i", 0.4291, 0.602, 0.1404], ["O", "2i", 0.4244, 0.3687, 0.1131], ["N", "2i", 0.0219, 0.9339, 0.8057], ["N", "2i", 0.0255, 0.5396, 0.6957], ["N", "2i", 0.1291, 0.1462, 0.2922], ["N", "2i", 0.231, 0.8651, 0.1776], ["N", "2i", 0.363, 0.4637, 0.0835], ["H", "2i", 0.2063, 0.7009, 0.3225], ["H", "2i", 0.2901, 0.5971, 0.9119], ["H", "2i", 0.3346, 0.0873, 0.9544], ["H", "2i", 0.3929, 0.1277, 0.8134], ["H", "2i", 0.4155, 0.957, 0.8303], ["H", "2i", 0.3704, 0.3981, 0.3596], ["H", "2i", 0.4065, 0.5894, 0.6027], ["H", "2i", 0.4531, 0.1848, 0.4225], ["H", "2i", 0.4346, 0.679, 0.4077], ["S", "2i", 0.1018, 0.8905, 0.5772], ["S", "2i", 0.2712, 0.2731, 0.5715]], "relaxed_in": "r²SCAN+rVV10", "starting_structure": "a measured one from the Crystallography Open Database", "slab": {"atoms": 207, "thickness_A": 20.8, "surface_cell": {"a": 9.68, "b": 11.97, "gamma": 67.0}}}, "values": {"surface_energy_J_per_m2": 0.13, "ionisation_energy_eV": 5.65, "electron_affinity_eV": 4.14, "ionisation_energy_hse06_eV": 6.07, "electron_affinity_hse06_eV": 3.49, "gap_at_face_eV": 1.51, "tensile_surface_stress_averaged_over_directions_N_per_m": 0.0, "outer_atoms_move_out_from_slab_middle_A": {"H": {"least": -0.12, "greatest": 0.18}}, "moment_within_spheres_of_topmost_atoms_μB": {"Cu": 0.66}, "their_moment_within_spheres_in_the_crystal_μB": {"Cu": 0.66}}, "ground_state": {"method": "r²SCAN+rVV10", "program": "dft", "energy_above_hull_meV_per_atom": 519, "magnetic_order": "ferromagnetic", "kind_of_order_is_decided_in_this_method": false}, "notes_on_the_results": {"notes": ["The remaining notes are on the crystal's structure and ground state.", "Its volume ends 7% smaller than in the measured structure from which it began. The calculation leaves out thermal and zero-point expansion.", "The magnetic order is undecided, since the lowest states are too close to rank with confidence. The spins lie 8.1 Å or more apart and hardly couple, so they would be paramagnetic at all but the lowest temperatures."]}, "run_times": {"this_property": ["The learned potential PET-OMat, first guess at the structure, which DFT may not use (69 atoms): 67 s on 4 vCPUs (AMD EPYC).", "The learned potential PET-OMat, screening and relaxations of candidate slabs, 6 runs: from 8 s (at most 96 atoms) to 13 min (at most 200 atoms, 7 faces) on 16 vCPUs, summing to 32 min.", "r²SCAN+rVV10 relaxation in a fixed cell, 6 runs (spin-polarised, cell with vacuum): from 2.1 min (207 atoms, 4 k-points, 7 steps) to 17 min (207 atoms, 9 k-points, 17 steps) on 16 vCPUs, summing to 32 min.", "r²SCAN+rVV10 single point, 14 runs (spin-polarised): from 21 s (69 atoms, 16 k-points) to 11 min (207 atoms, 12 k-points, cell with vacuum) on 16 vCPUs, summing to 26 min.", "r²SCAN+rVV10 single point with band energies, 4 runs (spin-polarised): from 16 s (69 atoms, 12 k-points, bands at 1 k-point) to 5.9 min (207 atoms, 12 k-points, bands at 17 k-points, cell with vacuum) on 16 vCPUs, summing to 15 min.", "HSE06 single point with band energies (69 atoms, 12 k-points, bands at 2 k-points, spin-polarised): 1.7 min on 32 vCPUs (Intel Xeon).", "HSE06 single point, 3 runs (138 atoms, 4 k-points, spin-polarised, cell with vacuum): 4.3 to 5.3 min each on 16 vCPUs (AMD EPYC), summing to 14 min.", "Together these used 33 vCPU-hours.", "These runs were for 3 cuts of its faces together."]}}